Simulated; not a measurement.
{"formula": "SrZnCr2O8", "space_group": "R-3", "property": "band gap", "method": {"name": "HSE06, without phonons or spin–orbit coupling, but for the values that name the coupling", "program": "dft", "known_error": "We have no test on chromates, and in our tests on 35 oxides of other early transition metals with wide gaps, HSE06 lay 1.0 eV above the measured edge of absorption on average."}, "notes": ["The chromate ion also absorbs light below this gap, by an excitation within the ion, so the gap is no edge of absorption.", "HSE06's band edges were sought on its k-mesh, at points where the ground state's bands lie at or near their edges, and where its own levels pointed to a narrower gap. So a place that symmetry doesn't fix is usually taken from those bands, and is only rough.", "Coordinates of k are in the reciprocal axes of the conventional cell."], "structure": {"cell": {"a": 4.942, "c": 21.177}, "sites": [["Sr", "3a", 0, 0, 0], ["Zn", "3b", 0, 0, 0.5], ["Cr", "6c", 0, 0, 0.2468], ["O", "6c", 0, 0, 0.3241], ["O", "18f", 0.0033, 0.3198, 0.2246]], "relaxed_in": "r²SCAN", "starting_structure": "a calculated one from the Alexandria database"}, "values": {"band_gap_eV": 4.05, "gap_type": "indirect", "valence_top_at": "zone-boundary point k = (0, 0.5, 1)", "conduction_bottom_at": "near k = (0.62, −0.36, 0.83)", "least_direct_gap_eV": 4.09, "least_direct_gap_at": "zone-boundary point k = (0, 0.5, 1)", "band_gap_with_spin_orbit_eV": 4.05}, "ground_state": {"method": "r²SCAN", "program": "dft", "energy_above_hull_meV_per_atom": 55, "band_gap_eV": 2.86, "magnetic_order": "none"}, "notes_on_the_results": {"notes": ["Spin–orbit coupling doesn't change the gap in r²SCAN on this structure, and so is taken not to change HSE06's."]}, "run_times": {"this_property": ["HSE06 single point with band energies (12 atoms, 81 k-points, bands at 4 k-points): 23 s on 16 vCPUs (AMD EPYC).", "r²SCAN+SOC single point with band energies (12 atoms, 81 k-points, with a search for the band edges over many further k-points): 8 s on 16 vCPUs (AMD EPYC).", "Together these used 8.3 vCPU-minutes.", "Of these, the runs added for a study of the band edges with spin–orbit coupling (methods run: r²SCAN+SOC) used 2.1 vCPU-minutes.", "A calculation may also rest on runs that weren't added for it."]}}